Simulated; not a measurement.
{"formula": "Cs3Cu2CdBr9", "space_group": "P-3m1", "property": "band gap", "method": {"name": "HSE06, without phonons or spin–orbit coupling", "program": "The DFT code, with its own PAW data", "known_error": "We have no test on such magnets, and in our tests on 44 magnetic insulators of 3d metals HSE06 missed the measured gap by 0.7 eV on average."}, "notes": ["The remaining notes are on the crystal's structure and ground state.", "Without a U, r²SCAN+rVV10 can turn an insulating oxide or halide with moments into a metal.", "r²SCAN+rVV10 can give a metal moments that are too large, or that the real one lacks, and can choose the wrong order."], "caution": "The crystal's structure or ground state is in some doubt; see the notes after the results.", "structure": {"cell": {"a": 7.451, "c": 9.146}, "sites": [["Cs", "1a", 0, 0, 0], ["Cs", "2d", "1/3", "2/3", 0.3348], ["Cu", "2d", "1/3", "2/3", 0.8439], ["Cd", "1b", 0, 0, 0.5], ["Br", "3e", 0.5, 0, 0], ["Br", "6i", 0.1721, 0.8279, 0.6763]], "relaxed_in": "r²SCAN+rVV10", "starting_structure": "a calculated one from the Alexandria database"}, "values": {"band_gap_eV": 0.85, "gap_type": null, "least_direct_gap_eV": null, "sizes_of_the_largest_moments_within_atomic_spheres_μB": {"Cu": 0.53, "Br": 0.1}}, "ground_state": {"method": "r²SCAN+rVV10", "program": "dft", "energy_above_hull_meV_per_atom": 35, "band_gap_eV": 0.0, "magnetic_order": "antiferromagnetic", "kind_of_order_is_decided_in_this_method": false}, "notes_on_the_results": {"notes": ["The band edges were sought over the whole zone, but the least direct gap wasn't.", "HSE06's state is the lowest that the DFT code found in a search among other orbitals, spin states and valences, in the ground state's cell and magnetic order.", "It lies 8.2 meV per atom below the state that HSE06 reaches without a search, which has no gap.", "Its electrons have less symmetry than the structure, which wasn't relaxed in that state.", "A distortion would probably widen the gap.", "The search can miss a lower state, and doesn't try orders of the charges or orbitals that need a larger cell.", "The gap is from a k-mesh of 12 points, and changes by under 1% on one of 48.", "The structure was relaxed as a metal's, since r²SCAN+rVV10 leaves it no gap.", "The remaining notes are on the crystal's structure and ground state.", "The magnetic order is undecided, since the lowest states are too close to rank with confidence.", "The ground state's Fermi level lies about 0.5 eV below a gap of about 1.1 eV, with 4 holes between them for every 30 atoms."]}, "run_times": {"this_property": ["HSE06 single point (30 atoms, 12 k-points, spin-polarised): 1.8 min on 16 vCPUs (Intel Xeon).", "HSE06 search for a lower state of the electrons (30 atoms, 12 k-points, spin-polarised): 16 min on 16 vCPUs (Intel Xeon).", "HSE06 single point with a search for the band edges (30 atoms, 12 k-points, spin-polarised): 56 s on 16 vCPUs (Intel Xeon).", "HSE06 single point with a search for the band edges, on a denser k-mesh (30 atoms, 48 k-points, spin-polarised): 3.2 min on 16 vCPUs (Intel Xeon).", "Together these used 6.0 vCPU-hours."]}}